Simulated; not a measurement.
{"formula": "KMnBr3", "space_group": "Pnma", "property": "infrared spectrum", "method": {"name": "r²SCAN+U+rVV10 (U = 1.7 eV on Mn), from the harmonic vibrations at Γ and the Born charges, with those charges from Berry phases, and with the electronic permittivity in PBEsol+U (U = 3.9 eV on Mn)", "program": "dft", "known_error": "In our tests of r²SCAN on 200 measured infrared and Raman lines of 41 crystals, half of the frequencies were within 1.6% and nine in ten within 7%, soft ones worst, but no intensity was compared with a measurement; none of those tests was on a magnet."}, "notes": ["By symmetry, the optical modes are 10Ag + 5B1g + 10B2g + 5B3g, seen in Raman spectra alone; 9B1u + 4B2u + 9B3u, seen in infrared spectra alone; and 5Au, seen in neither.", "Only a few kinds of bond are examined in naming a mode's motion, so it may also stretch others.", "The lines are at their harmonic, transverse frequencies. Stability away from Γ wasn't calculated. Intensities are areas, averaged over directions and for a mole of the formula as it's written. A relative one has the largest as 100, and is null where symmetry forbids the line. Brackets give the direction of the field that is absorbed. Only the main shares of the kinetic energy are given.", "The remaining notes are on the crystal's structure and ground state.", "In our tests on five chlorides and bromides, the gap in r²SCAN with a U was up to 1.5 eV too narrow.", "r²SCAN+U+rVV10 can choose the wrong magnetic order, or give one to a crystal that really has none."], "caution": "Some of these results are doubtful; see the notes after them.", "structure": {"cell": {"a": 9.228, "b": 4.044, "c": 15.025}, "sites": [["K", "4c", 0.0662, 0.25, 0.1754], ["Mn", "4c", 0.3347, 0.25, 0.9445], ["Br", "4c", 0.2145, 0.25, 0.7892], ["Br", "4c", 0.3315, 0.25, 0.5078], ["Br", "4c", 0.4774, 0.25, 0.1033]], "relaxed_in": "r²SCAN+U+rVV10 (U = 1.7 eV on Mn)", "starting_structure": "a calculated one from the Materials Project"}, "values": {"infrared_active_lines": 22, "strongest_line_cm-1": 128, "its_intensity_km_per_mol": 187, "total_intensity_km_per_mol": 564, "highest_polar_longitudinal_frequency_cm-1": 229, "lines": [{"frequency_cm-1": 32, "symmetry": "B1u (∥ c)", "relative_intensity": 0, "raman_active": false, "kinetic_energy": "Br 77%, Mn 21%"}, {"frequency_cm-1": 34, "symmetry": "Au", "relative_intensity": null, "raman_active": false, "kinetic_energy": "Br 71%, Mn 28%"}, {"frequency_cm-1": 35, "symmetry": "Ag", "relative_intensity": null, "raman_active": true, "kinetic_energy": "Br 72%, K 20%"}, {"frequency_cm-1": 47, "symmetry": "B3u (∥ a)", "relative_intensity": 2, "raman_active": false, "kinetic_energy": "Br 76%"}, {"frequency_cm-1": 49, "symmetry": "B1g", "relative_intensity": null, "raman_active": true, "kinetic_energy": "Br 71%, K 29%"}, {"frequency_cm-1": 49, "symmetry": "B2g", "relative_intensity": null, "raman_active": true, "kinetic_energy": "Br 77%, Mn 19%"}, {"frequency_cm-1": 54, "symmetry": "Ag", "relative_intensity": null, "raman_active": true, "kinetic_energy": "Br 57%, K 29%"}, {"frequency_cm-1": 58, "symmetry": "B3u (∥ a)", "relative_intensity": 2, "raman_active": false, "kinetic_energy": "Br 76%, Mn 16%"}, {"frequency_cm-1": 62, "symmetry": "B2u (∥ b)", "relative_intensity": 0, "raman_active": false, "kinetic_energy": "Br 65%, K 21%"}, {"frequency_cm-1": 63, "symmetry": "B3g", "relative_intensity": null, "raman_active": true, "kinetic_energy": "Br 62%, Mn 35%"}, {"frequency_cm-1": 66, "symmetry": "B1g", "relative_intensity": null, "raman_active": true, "kinetic_energy": "Br 50%, Mn 45%"}, {"frequency_cm-1": 66, "symmetry": "B1u (∥ c)", "relative_intensity": 0, "raman_active": false, "kinetic_energy": "Br 87%"}, {"frequency_cm-1": 76, "symmetry": "Au", "relative_intensity": null, "raman_active": false, "kinetic_energy": "Br 98%"}, {"frequency_cm-1": 77, "symmetry": "B3u (∥ a)", "relative_intensity": 0, "raman_active": false, "kinetic_energy": "Br 55%, K 38%"}, {"frequency_cm-1": 78, "symmetry": "B3g", "relative_intensity": null, "raman_active": true, "kinetic_energy": "Br 88%"}, {"frequency_cm-1": 78, "symmetry": "B2g", "relative_intensity": null, "raman_active": true, "kinetic_energy": "Br 74%, K 15%"}, {"frequency_cm-1": 80, "symmetry": "Ag", "relative_intensity": null, "raman_active": true, "kinetic_energy": "Br 75%, Mn 18%"}, {"frequency_cm-1": 84, "symmetry": "Au", "relative_intensity": null, "raman_active": false, "kinetic_energy": "Br 76%, K 23%"}, {"frequency_cm-1": 86, "symmetry": "Ag", "relative_intensity": null, "raman_active": true, "kinetic_energy": "Br 77%, Mn 15%"}, {"frequency_cm-1": 86, "symmetry": "B2g", "relative_intensity": null, "raman_active": true, "kinetic_energy": "Br 73%, Mn 20%"}, {"frequency_cm-1": 86, "symmetry": "B2u (∥ b)", "relative_intensity": 4, "raman_active": false, "kinetic_energy": "Br 96%"}, {"frequency_cm-1": 87, "symmetry": "B3g", "relative_intensity": null, "raman_active": true, "kinetic_energy": "Br 75%, K 23%"}, {"frequency_cm-1": 88, "symmetry": "B2g", "relative_intensity": null, "raman_active": true, "kinetic_energy": "Br 75%, K 15%"}, {"frequency_cm-1": 90, "symmetry": "B1g", "relative_intensity": null, "raman_active": true, "kinetic_energy": "Br 100%"}, {"frequency_cm-1": 98, "symmetry": "B1u (∥ c)", "relative_intensity": 2, "raman_active": false, "kinetic_energy": "Br 67%, K 22%"}, {"frequency_cm-1": 99, "symmetry": "Au", "relative_intensity": null, "raman_active": false, "kinetic_energy": "K 73%, Br 21%"}, {"frequency_cm-1": 99, "symmetry": "B3g", "relative_intensity": null, "raman_active": true, "kinetic_energy": "K 71%, Br 26%"}, {"frequency_cm-1": 107, "symmetry": "B2g", "relative_intensity": null, "raman_active": true, "kinetic_energy": "K 57%, Br 42%"}, {"frequency_cm-1": 109, "symmetry": "B3u (∥ a)", "relative_intensity": 7, "raman_active": false, "kinetic_energy": "Br 93%"}, {"frequency_cm-1": 109, "symmetry": "B1u (∥ c)", "relative_intensity": 7, "raman_active": false, "kinetic_energy": "K 61%, Br 39%"}, {"frequency_cm-1": 110, "symmetry": "B1g", "relative_intensity": null, "raman_active": true, "kinetic_energy": "K 64%, Br 29%"}, {"frequency_cm-1": 112, "symmetry": "B2u (∥ b)", "relative_intensity": 14, "raman_active": false, "kinetic_energy": "K 65%, Br 34%"}, {"frequency_cm-1": 112, "symmetry": "Ag", "relative_intensity": null, "raman_active": true, "kinetic_energy": "K 62%, Br 36%"}, {"frequency_cm-1": 113, "symmetry": "B3u (∥ a)", "relative_intensity": 21, "raman_active": false, "kinetic_energy": "K 66%, Br 34%"}, {"frequency_cm-1": 115, "symmetry": "B1u (∥ c)", "relative_intensity": 26, "raman_active": false, "kinetic_energy": "K 74%, Br 26%"}, {"frequency_cm-1": 120, "symmetry": "Ag", "relative_intensity": null, "raman_active": true, "kinetic_energy": "K 53%, Br 47%"}, {"frequency_cm-1": 121, "symmetry": "B1u (∥ c)", "relative_intensity": 0, "raman_active": false, "kinetic_energy": "Br 91%"}, {"frequency_cm-1": 123, "symmetry": "B3u (∥ a)", "relative_intensity": 9, "raman_active": false, "kinetic_energy": "K 50%, Br 47%"}, {"frequency_cm-1": 123, "symmetry": "Ag", "relative_intensity": null, "raman_active": true, "kinetic_energy": "Br 79%, K 16%"}, {"frequency_cm-1": 123, "symmetry": "B2g", "relative_intensity": null, "raman_active": true, "kinetic_energy": "K 55%, Br 40%"}, {"frequency_cm-1": 127, "symmetry": "B2g", "relative_intensity": null, "raman_active": true, "kinetic_energy": "Br 83%"}, {"frequency_cm-1": 128, "symmetry": "B2u (∥ b)", "relative_intensity": 100, "raman_active": false, "kinetic_energy": "Mn 66%, Br 33%", "motion": "stretches Mn–Br"}, {"frequency_cm-1": 128, "symmetry": "Au", "relative_intensity": null, "raman_active": false, "kinetic_energy": "Mn 64%, Br 34%", "motion": "stretches Mn–Br"}, {"frequency_cm-1": 138, "symmetry": "B3g", "relative_intensity": null, "raman_active": true, "kinetic_energy": "Br 50%, Mn 49%", "motion": "stretches Mn–Br"}, {"frequency_cm-1": 138, "symmetry": "B1g", "relative_intensity": null, "raman_active": true, "kinetic_energy": "Br 51%, Mn 47%", "motion": "stretches Mn–Br"}, {"frequency_cm-1": 147, "symmetry": "Ag", "relative_intensity": null, "raman_active": true, "kinetic_energy": "Br 98%"}, {"frequency_cm-1": 149, "symmetry": "B1u (∥ c)", "relative_intensity": 2, "raman_active": false, "kinetic_energy": "Br 93%"}, {"frequency_cm-1": 150, "symmetry": "B3u (∥ a)", "relative_intensity": 0, "raman_active": false, "kinetic_energy": "Br 95%"}, {"frequency_cm-1": 153, "symmetry": "B2g", "relative_intensity": null, "raman_active": true, "kinetic_energy": "Br 75%, K 24%"}, {"frequency_cm-1": 164, "symmetry": "B3u (∥ a)", "relative_intensity": 49, "raman_active": false, "kinetic_energy": "Mn 73%, Br 26%", "motion": "stretches Mn–Br"}, {"frequency_cm-1": 176, "symmetry": "B1u (∥ c)", "relative_intensity": 0, "raman_active": false, "kinetic_energy": "Mn 68%, Br 26%", "motion": "stretches Mn–Br"}, {"frequency_cm-1": 181, "symmetry": "B2g", "relative_intensity": null, "raman_active": true, "kinetic_energy": "Mn 64%, Br 31%", "motion": "stretches Mn–Br"}, {"frequency_cm-1": 181, "symmetry": "Ag", "relative_intensity": null, "raman_active": true, "kinetic_energy": "Mn 65%, Br 31%", "motion": "stretches Mn–Br"}, {"frequency_cm-1": 198, "symmetry": "B1u (∥ c)", "relative_intensity": 55, "raman_active": false, "kinetic_energy": "Mn 75%, Br 23%", "motion": "stretches Mn–Br"}, {"frequency_cm-1": 202, "symmetry": "Ag", "relative_intensity": null, "raman_active": true, "kinetic_energy": "Mn 71%, Br 29%", "motion": "stretches Mn–Br"}, {"frequency_cm-1": 217, "symmetry": "B2g", "relative_intensity": null, "raman_active": true, "kinetic_energy": "Mn 67%, Br 31%", "motion": "stretches Mn–Br"}, {"frequency_cm-1": 226, "symmetry": "B3u (∥ a)", "relative_intensity": 1, "raman_active": false, "kinetic_energy": "Mn 73%, Br 26%", "motion": "stretches Mn–Br"}]}, "ground_state": {"method": "r²SCAN+U+rVV10", "program": "dft", "energy_above_hull_meV_per_atom": 0, "magnetic_order": "antiferromagnetic"}, "notes_on_the_results": {"notes": ["Those differ slightly, which adds to the error of any difference between the runs, and can by itself fail a check.", "HSE06 gave no electronic permittivity. The response to a field didn't converge with the k-points of our usual mesh, and no finer one was run. So PBEsol stood in for HSE06, with a U of 3.9 eV on Mn. In our tests PBEsol+U's value was 8 to 34% above HSE06's in seven magnets, and 81% in one with a narrow gap, so it doesn't compare well with another crystal's in HSE06.", "The Born charges, as means over directions and each element's atoms, are 1.24 for K, 2.29 for Mn and −1.18 for Br. A line's dipole needn't follow from the mean Born charges, since their principal values run from 1.83 to 2.71 for Mn and from −1.58 to −0.76 for Br.", "The remaining notes are on the crystal's structure and ground state.", "Learned potentials relaxed some other structures of this formula and put them higher, and DFT didn't calculate them, so one may still be lower."]}, "run_times": {"this_property": ["r²SCAN+U+rVV10 finite-difference Γ-point phonons with their ground state (20 atoms, 16 k-points, spin-polarised): 5.3 min on 16 vCPUs (AMD EPYC).", "r²SCAN+U+rVV10 single point with Berry-phase polarisation, 21 runs (20 atoms, 36 k-points, spin-polarised): 12 to 24 s each on 16 vCPUs (AMD EPYC), summing to 6.3 min.", "HSE06 single point (20 atoms, 6 k-points, spin-polarised): 27 s on 16 vCPUs (AMD EPYC).", "HSE06 DFPT permittivity and Born charges with their ground state (20 atoms, 6 k-points, spin-polarised): 21 min on 32 vCPUs (AMD EPYC).", "PBEsol+U single point (20 atoms, 16 k-points, spin-polarised): 16 s on 4 vCPUs (AMD EPYC).", "PBEsol+U single point (20 atoms, 72 k-points, spin-polarised): 9 s on 16 vCPUs (AMD EPYC).", "PBEsol+U single point with band energies, 4 runs (20 atoms, 72 k-points, spin-polarised): from 15 s (bands at 10 k-points) to 25 s (bands at 49 k-points) on 16 vCPUs, summing to 81 s.", "PBEsol+U DFPT permittivity and Born charges with their ground state (20 atoms, 6 k-points, spin-polarised): 71 s on 16 vCPUs (AMD EPYC).", "PBEsol+U DFPT permittivity and Born charges with their ground state (20 atoms, 16 k-points, further k-points of its own for the field's response, spin-polarised): 60 s on 16 vCPUs (AMD EPYC).", "Together these used 15 vCPU-hours."]}}